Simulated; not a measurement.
{"formula": "MgHgS2", "space_group": "P3m1", "property": "effective masses", "method": {"name": "r²SCAN without spin–orbit coupling or phonons, as the bare bands' conductivity masses, averaged over each edge's carriers at 300 K", "program": "The DFT code and BoltzTraP2 26.3.1", "known_error": "In our tests against HSE06 with spin–orbit coupling, r²SCAN's mean masses were 8% off for the electrons of 12 semiconductors and 13% off for the holes of nine, which were mostly too light."}, "notes": ["A carrier's mass is the harmonic mean over directions.", "The distance to the next band is the least at one k-point, among the states within 0.1 eV of the edge.", "Spin–orbit coupling on its heavy atoms can change the masses markedly.", "Spin–orbit coupling splits a degenerate valence top, and can make the holes' density-of-states mass lighter.", "The remaining notes are on the crystal's structure and ground state.", "The gap in r²SCAN is typically 20 to 30% too narrow, by our tests."], "caution": "The crystal's structure or ground state is in some doubt; see the notes after the results.", "structure": {"cell": {"a": 3.884, "c": 6.627}, "sites": [["Mg", "1a", 0, 0, 0], ["Hg", "1b", "1/3", "2/3", 0.4736], ["S", "1b", "1/3", "2/3", 0.837], ["S", "1c", "2/3", "1/3", 0.257]], "relaxed_in": "r²SCAN", "starting_structure": "a calculated one from the Alexandria database"}, "values": {"electron_mass_mₑ": 0.16, "electron_masses_by_direction_mₑ": {"in the ab plane": 0.18, "along c": 0.13}, "electron_density_of_states_mass_mₑ": 0.15, "effective_density_of_conduction_states_at_300_K_per_cm3": 1.5e+18, "conduction_bottom_at": "Γ", "distance_to_the_next_conduction_band_eV": 4.05, "hole_mass_mₑ": 1.9, "hole_masses_by_direction_mₑ": {"in the ab plane": 2.2, "along c": 1.5}, "hole_density_of_states_mass_mₑ": 4.1, "effective_density_of_valence_states_at_300_K_per_cm3": 2e+20, "valence_top_at": "Γ", "distance_to_the_next_valence_band_eV": 0.0}, "ground_state": {"method": "r²SCAN", "program": "dft", "energy_above_hull_meV_per_atom": 89, "magnetic_order": "none"}, "notes_on_the_results": {"notes": ["Two bands meet at the valence top, to within 5 meV.", "The remaining notes are on the crystal's structure and ground state.", "Another structure of this formula, one from Alexandria in space group Pna2_1, lies 54 meV per atom below the crystal."]}, "run_times": {"this_property": ["r²SCAN single point with band energies, 5 runs (4 atoms, 144 k-points): from 6 s (bands at 149 k-points) to 9 s (bands at 320 k-points) on 4 vCPUs (Intel Xeon), summing to 38 s.", "BoltzTraP2, band interpolation and Boltzmann transport (4 atoms, 4 bands, 414 irreducible k-points): 9 s on 4 vCPUs (Intel Xeon).", "Together these used 3.1 vCPU-minutes."]}}